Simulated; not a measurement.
{"formula": "NaBi(CO3)2", "space_group": "C2/c", "property": "refractive index and optical absorption", "method": {"name": "r²SCAN by independent particles, moved to HSE06's gap, without excitons, local fields, phonons or spin–orbit coupling", "program": "dft", "known_error": "In our tests on 54 crystals with direct gaps over 1.2 eV, it missed the refractive index measured below the gap by 3% on average, while Abbe numbers were about a quarter too high, and absorption near the edge was often only half the measured."}, "notes": ["The onsets share the error of HSE06's gap. In our tests on 56 compounds of Tl, Pb or Bi, HSE06 without spin–orbit coupling missed the measured gap by 0.5 eV on average, and was usually too wide.", "Coordinates of k are in the reciprocal axes of the conventional cell.", "The remaining notes are on the crystal's structure and ground state.", "With spin–orbit coupling a gap in r²SCAN is usually too narrow, so it needn't be nearer the real one than the gap without."], "caution": "Some of these results are doubtful; see the notes after them.", "structure": {"cell": {"a": 8.91, "b": 9.241, "c": 6.335, "beta": 108.29}, "sites": [["Na", "4e", 0, 0.0962, 0.25], ["Bi", "4e", 0, 0.6544, 0.25], ["C", "8f", 0.236, 0.381, 0.1946], ["O", "8f", 0.1258, 0.1467, 0.6667], ["O", "8f", 0.1387, 0.2763, 0.116], ["O", "8f", 0.1998, 0.4894, 0.6287]], "relaxed_in": "r²SCAN", "starting_structure": "a calculated one from the Alexandria database"}, "values": {"refractive_index_at_long_wavelengths": 1.83, "electronic_permittivity": 3.34, "refractive_index_at_589_nm": 1.86, "refractive_index_at_589_nm_by_polarisation": {"at 25° from c": 1.71, "along b": 1.91, "at 43° from a": 1.96}, "birefringence_at_long_wavelengths": 0.233, "birefringence_at_589_nm": 0.251, "abbe_number": 32, "onset_of_direct_absorption_at_1_per_μm_eV": 5.46, "onset_above_band_gap_eV": 0.0, "onset_of_direct_absorption_at_10_per_μm_eV": 5.62, "direct_absorption_at_589_nm_per_μm": 0, "efficiency_of_an_ideal_solar_cell_0.5_μm_thick_by_direct_absorption_percent": 0.0}, "ground_state": {"method": "r²SCAN", "program": "dft", "energy_above_hull_meV_per_atom": 21, "magnetic_order": "none"}, "notes_on_the_results": {"notes": ["Every transition is moved up by 0.87 eV, which makes the least direct gap 5.45 eV, as in HSE06. That is also its band gap.", "The transition across r²SCAN's least direct gap, at the zone-boundary point k = (0, 1, 0), is allowed: its Kane energy 2|p|²/m is 1.27 eV, as a mean over polarisations.", "Some polarisation reaches 1 per μm at 5.45 eV, and at 5.65 eV all of them do, a spread of 0.20 eV. The first polarisation lies at 30° from a and the last at 16° from c, 86° apart.", "Up to 12 eV, the mean ε₂, smoothed by 0.1 eV, has peaks of 3.5 at 6.3 eV, 5.6 at 7.3 eV and 1.4 at 11.4 eV.", "Local fields, which are strong in a molecule or a molecular ion, would lower the index most along its bonds, and can halve the birefringence, though they hardly changed a carbonate's. If p, d or f levels of Bi form a band edge, spin–orbit coupling mixes them, which can shrink the spread between polarisations.", "Spin–orbit coupling, which is left out, narrows the least direct gap by 0.80 eV, and may move the onsets by as much.", "The remaining notes are on the crystal's structure and ground state.", "The crystal's relaxation moved far from the starting structure.", "The crystal lies 21 meV per atom above another structure of this formula, one from our own calculations in space group P2_1.", "Without spin–orbit coupling, a wide gap in r²SCAN of an oxide of Bi is typically within about 10% of the measured edge of absorption."]}, "run_times": {"this_property": ["HSE06 single point with band energies (20 atoms, 3×3×3 k-mesh, bands at 8 k-points): 18 s on 16 vCPUs (AMD EPYC).", "r²SCAN single point with independent-particle optics (20 atoms, 75 k-points, 124 bands, k·p interpolation between the k-points): 83 s on 4 vCPUs (Intel Xeon).", "r²SCAN single point with independent-particle optics (20 atoms, 75 k-points, 1 k-point for the optics, 37 empty bands): 29 s on 4 vCPUs (Intel Xeon).", "Together these used 12 vCPU-minutes."]}}